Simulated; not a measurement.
{"formula": "Sc2RuIn2", "space_group": "I4/mmm", "property": "electric field gradients and quadrupole couplings", "method": {"name": "r²SCAN", "program": "dft", "known_error": "In our tests on 74 crystals, 83 quadrupole couplings of various elements lay typically 10% from the measured ones, and within 25% four times in five, though small ones can be far off."}, "notes": ["The gradients are for atoms at rest. Vzz is the tensor's principal value of largest size. A coupling is the size of eQVzz/h, for the isotope's tabulated quadrupole moment Q (Stone, IAEA, INDC(NDS)-0833, 2021).", "Spin–orbit coupling is left out, which can move the gradients at and beside In. In our tests it moved some heavy elements' by next to nothing, and Bi's in Bi₂Se₃ by over half."], "caution": "Some of these results are doubtful; see the notes after them.", "structure": {"cell": {"a": 3.217, "c": 19.963}, "sites": [["Sc", "4e", 0, 0, 0.4226], ["Ru", "2a", 0, 0, 0], ["In", "4e", 0, 0, 0.1912]], "relaxed_in": "r²SCAN", "starting_structure": "a calculated one from the Alexandria database"}, "values": {"sites": {"Sc": {"Vzz_1e21_V_per_m2": 0.96, "asymmetry": 0.0, "isotope": "45Sc", "quadrupole_coupling_size_MHz": 5.11, "highest_NQR_line_MHz": 1.1}, "Ru": {"Vzz_1e21_V_per_m2": 8.74, "asymmetry": 0.0, "isotope": "101Ru", "quadrupole_coupling_size_MHz": 97.2, "highest_NQR_line_MHz": 29.2}, "In": {"Vzz_1e21_V_per_m2": 0.56, "asymmetry": 0.0, "Vzz_axis": "along c", "isotope": "115In", "quadrupole_coupling_size_MHz": 10.5, "highest_NQR_line_MHz": 1.76}}}, "ground_state": {"method": "r²SCAN", "program": "dft", "energy_above_hull_meV_per_atom": 95, "magnetic_order": "none"}, "notes_on_the_results": {"notes": ["At In, a coarser mesh of k-points changes the gradient by 8%.", "By Löwdin's projections, In's p orbital along the axis of Vzz holds 0.73 electrons, and the two across it 0.69 each on average. These counts move charge from anions to cations, so they compare only between sites with like neighbours, and to about 0.03 electron. In our tests an imbalance of under 0.2 electron followed the gradient poorly.", "At Sc and Ru, a coarser mesh of k-points may change the gradient by up to a quarter, or by 0.04 × 10²¹ V/m² where it is small."]}, "run_times": {"this_property": ["r²SCAN single point with electric field gradients, 2 runs (5 atoms): 42 s (2,048 k-points) and 55 s (3,888 k-points) on 4 vCPUs (Intel Xeon).", "r²SCAN single point (5 atoms, 1,125 k-points): 27 s on 4 vCPUs (Intel Xeon).", "Together these used 8.3 vCPU-minutes."]}}